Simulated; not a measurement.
{"formula": "TaAl3", "space_group": "I4/mmm", "property": "relaxed structure and ground state", "method": {"name": "LDA", "program": "dft", "in_general": "The crystal is relaxed with density functional theory in a plane-wave PAW code, using LDA, the local density approximation, with spin. DFT starts from a learned potential's guess (PET-MAD or PET-OMat) where that lies near the starting structure, and from the starting structure too where the guess goes far. A few collinear magnetic orders are tried wherever a moment survives, and the relaxation keeps the starting symmetry unless such an order lowers it. All this is at 0 K, for perfectly ordered crystals, without zero-point energy, spin–orbit coupling, a Hubbard U or long-range dispersion forces.", "caveats": ["Its PAW files were made for PBE, and in tests two programs' LDA formation energies typically differed by 0.01 eV per atom, and by 0.02 in oxides."]}, "values": {"volume_Å3_per_atom": 15.2, "density_g_per_cm3": 7.15, "formation_energy_eV_per_atom": -0.332, "band_gap_eV": 0.0, "magnetic_order": "none"}, "structure": {"cell": {"a": 3.796, "c": 8.44}, "sites": [["Ta", "2a", 0, 0, 0], ["Al", "2b", 0, 0, 0.5], ["Al", "4d", 0, 0.5, 0.25]], "relaxed_in": "LDA", "starting_structure": "a measured one from the Crystallography Open Database", "before_relaxation": {"space_group": "I4/mmm", "cell": {"a": 3.841, "c": 8.54}, "sites": [["Ta", "2a", 0, 0, 0], ["Al", "2b", 0, 0, 0.5], ["Al", "4d", 0, 0.5, 0.25]]}}, "measured": ["Measured at an unlisted temperature: a = 3.841 Å and c = 8.540 Å (Condron et al., Inorganic Chemistry, 2003; COD 4312726). The relaxed volume is 3.5% smaller."], "notes_on_the_results": {"notes": ["Relaxed TaAl₃: space group I4/mmm, 4 atoms in the primitive cell, 15.20 Å³ per atom, 7.15 g/cm³", "Neighbours: Ta has 12 Al (4 at 2.68 and 8 at 2.84 Å) [cuboctahedron]. Al1 has 4 Ta at 2.68 Å and 8 Al at 2.84 Å [cuboctahedron]. Al2 has 8 Al (4 at 2.68 and 4 at 2.84 Å) and 4 Ta at 2.84 Å [cuboctahedron]. The shortest Ta–Ta distance is 3.80 Å.", "Formation energy: −0.332 eV per atom, from bcc Ta (space group Im-3m) and fcc Al (space group Fm-3m).", "Magnetism: no moments survive from a start with parallel spins.", "Band gap (LDA): none, as the valence and conduction bands overlap, by at least 0.47 eV. The density of states at the Fermi level, averaged over about 0.1 eV, is 0.16 per eV per atom."]}, "run_times": {"this_calculation": ["LDA single point, 3 runs (4 atoms): from 3 s (147 k-points, spin-polarised) to 4 s (600 k-points, spin-polarised, light settings) on 4 vCPUs (AMD EPYC), summing to 10 s.", "LDA relaxation (4 atoms, 600 k-points, 5 steps): 5 s on 4 vCPUs (AMD EPYC).", "LDA relaxation (4 atoms, 3,888 k-points, 5 steps): 5 s on 16 vCPUs (AMD EPYC).", "LDA single point with band energies, 4 runs (4 atoms, 864 k-points): from 3 s (bands at 37 k-points) to 10 s (bands at 301 k-points) on 4 vCPUs (AMD EPYC), summing to 25 s.", "Together these used 4.0 vCPU-minutes."]}}